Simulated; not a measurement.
{"series": "A molecule breaks one of a surface atom's bonds (the etchant: HF; the surface: amorphous SiO₂ with 1.4 free OH per nm²; the site: 2; the bond: to OH; the atom's end groups: (OH); the atom's bonds to the solid: 3)", "what_changes": "the proton's relay", "about": "These values are gathered from the members' own records, and the series may have further members that aren't given here. A pair of members is compared in the methods that have both. The methods disagree on it if two put it in opposite orders, each by more than any stated margin, and it's otherwise too close to tell if one is within that margin. Signs are counted likewise. A percentage is null where the mean size is within the margin. Agreement between methods doesn't show that they're right.", "quantities": [{"quantity": "the barrier from the lowest earlier minimum on the surface to the saddle, in eV"}, {"quantity": "the largest rise on the whole way from the reactants to the products, any desorption included, in eV"}, {"quantity": "the saddle's energy from the gas, in eV", "methods_and_checks": ["Plane-wave PAW DFT on slabs in VASP 6.6.1, with no zero-point terms. A learned potential proposed the structures, r²SCAN+rVV10 converged them, and any other method is a single point on those. Where 17 saddles from the same search were set against experiments, mostly for small molecules on silicon and metals, r²SCAN+rVV10's energy from the gas was off by 0.38 eV on average (70% of their mean size), and too low in 16. Against seven measured activation energies of eliminations from silanes, halodisilanes and germanes in the gas, r²SCAN+rVV10 with zero-point terms was off by 0.18 eV on average (8%), and missed our mark on the changes between like reactions (0.28 eV off, or about 100% of their mean size). On those molecules ωB97M-V (7%) and CCSD(T) (5%) met our marks. The highest step of one atom's removal didn't predict the measured activation energies of eight whole etches of Si and SiO₂, and missed our mark. Three of those, all by halogens or their atoms, had a stage for which no path to a stable product was found, and the other five were off by 0.8 eV on average (about 80%). These checks, and any counts of repeated searches, are from calculations in our DFT code, another code. The quickest 26 of 28 steps that were searched afresh in both codes had the same sort of outcome, though in one a search found only a part of the path. Their r²SCAN+rVV10 barriers and other energies differed by a mean 0.018 eV (under 2%), and by at most 0.05 eV but for two reaction energies (0.13 and 0.28 eV), whose searches probably found different products. The other 2 weren't compared. RPBE has no dispersion term, so can put a state that dispersion binds, as it does a large adsorbed molecule, far too high. The methods' agreement is therefore also counted without it. A value “on a cluster” is a hybrid's on the slab, corrected to the named method on a cluster that is cut from it, and so isn't independent of that hybrid's."], "members": [{"member": "HF", "note": "Its own record lists a doubt.", "r²SCAN+rVV10": -0.41, "HSE06-D3(BJ)": -0.19, "rev-vdW-DF2": -0.33, "RPBE": 0.5, "ωB97M-V on a cluster": -0.15}, {"member": "H₂O", "note": "Its own record lists a doubt.", "r²SCAN+rVV10": -0.54, "HSE06-D3(BJ)": -0.32, "rev-vdW-DF2": -0.45, "RPBE": 0.46, "ωB97M-V on a cluster": -0.29}, {"member": "NH₃", "note": "Only a part of the step has a saddle. Its adsorbed state has a molecule bonded to another atom than the reacting one, and a rise from there includes any release of that. "}, {"member": "none", "note": "Its own record lists a doubt.", "r²SCAN+rVV10": 0.56, "HSE06-D3(BJ)": 0.7, "rev-vdW-DF2": 0.56, "RPBE": 1.12, "ωB97M-V on a cluster": 0.7}], "agreement": {"margin": 0.03, "all methods but RPBE and ωB97M-V on a cluster": {"on_each_member's_sign": {"agree": 3, "disagree": 0}, "on_each_pair's_order": {"agree": 3, "disagree": 0}}, "all methods": {"on_each_member's_sign": {"agree": 1, "disagree": 2}, "on_each_pair's_order": {"agree": 3, "disagree": 0}}, "HSE06-D3(BJ) against r²SCAN+rVV10": {"on_each_member's_sign": {"agree": 3, "disagree": 0}, "on_each_pair's_order": {"agree": 3, "disagree": 0}, "mean_difference": 0.193, "mean_absolute_difference_as_percent_of_the_mean_size": 38.4, "mean_absolute_difference_in_changes_between_members_as_percent_of_their_mean_size": 7.3}, "rev-vdW-DF2 against r²SCAN+rVV10": {"on_each_member's_sign": {"agree": 3, "disagree": 0}, "on_each_pair's_order": {"agree": 3, "disagree": 0}, "mean_difference": 0.0567, "mean_absolute_difference_as_percent_of_the_mean_size": 11.3, "mean_absolute_difference_in_changes_between_members_as_percent_of_their_mean_size": 8.2}, "RPBE against r²SCAN+rVV10": {"on_each_member's_sign": {"agree": 1, "disagree": 2}, "on_each_pair's_order": {"agree": 3, "disagree": 0}, "mean_difference": 0.823, "mean_absolute_difference_as_percent_of_the_mean_size": 163.6, "mean_absolute_difference_in_changes_between_members_as_percent_of_their_mean_size": 40.0}, "ωB97M-V on a cluster against r²SCAN+rVV10": {"on_each_member's_sign": {"agree": 3, "disagree": 0}, "on_each_pair's_order": {"agree": 3, "disagree": 0}, "mean_difference": 0.217, "mean_absolute_difference_as_percent_of_the_mean_size": 43.0, "mean_absolute_difference_in_changes_between_members_as_percent_of_their_mean_size": 10.9}}}, {"quantity": "the adsorption energy, in eV"}, {"quantity": "the reaction energy, in eV", "methods_and_checks": ["Plane-wave PAW DFT on slabs in VASP 6.6.1, with no zero-point terms. A learned potential proposed the structures, r²SCAN+rVV10 converged them, and any other method is a single point on those. Where 17 saddles from the same search were set against experiments, mostly for small molecules on silicon and metals, r²SCAN+rVV10's energy from the gas was off by 0.38 eV on average (70% of their mean size), and too low in 16. Against seven measured activation energies of eliminations from silanes, halodisilanes and germanes in the gas, r²SCAN+rVV10 with zero-point terms was off by 0.18 eV on average (8%), and missed our mark on the changes between like reactions (0.28 eV off, or about 100% of their mean size). On those molecules ωB97M-V (7%) and CCSD(T) (5%) met our marks. The highest step of one atom's removal didn't predict the measured activation energies of eight whole etches of Si and SiO₂, and missed our mark. Three of those, all by halogens or their atoms, had a stage for which no path to a stable product was found, and the other five were off by 0.8 eV on average (about 80%). These checks, and any counts of repeated searches, are from calculations in our DFT code, another code. The quickest 26 of 28 steps that were searched afresh in both codes had the same sort of outcome, though in one a search found only a part of the path. Their r²SCAN+rVV10 barriers and other energies differed by a mean 0.018 eV (under 2%), and by at most 0.05 eV but for two reaction energies (0.13 and 0.28 eV), whose searches probably found different products. The other 2 weren't compared. RPBE has no dispersion term, so can put a state that dispersion binds, as it does a large adsorbed molecule, far too high. The methods' agreement is therefore also counted without it. A value “on a cluster” is a hybrid's on the slab, corrected to the named method on a cluster that is cut from it, and so isn't independent of that hybrid's. A relay comes back unchanged, so it can't change this energy. Any differences here only show which forms of the surface and the product each case's search found."], "members": [{"member": "HF", "note": "Its own record lists a doubt.", "r²SCAN+rVV10": -0.42, "HSE06-D3(BJ)": -0.38, "rev-vdW-DF2": -0.38, "RPBE": -0.45, "ωB97M-V on a cluster": -0.4}, {"member": "H₂O", "note": "Its own record lists a doubt.", "r²SCAN+rVV10": -0.42, "HSE06-D3(BJ)": -0.38, "rev-vdW-DF2": -0.38, "RPBE": -0.46, "ωB97M-V on a cluster": -0.4}, {"member": "NH₃", "note": "Its own record lists a doubt. Its adsorbed state has a molecule bonded to another atom than the reacting one, and a rise from there includes any release of that. ", "r²SCAN+rVV10": -0.42, "HSE06-D3(BJ)": -0.38, "rev-vdW-DF2": -0.38, "RPBE": -0.46, "ωB97M-V on a cluster": -0.4}, {"member": "none", "note": "Its own record lists a doubt.", "r²SCAN+rVV10": -0.42, "HSE06-D3(BJ)": -0.38, "rev-vdW-DF2": -0.38, "RPBE": -0.46, "ωB97M-V on a cluster": -0.39}], "agreement": {"margin": 0.03, "all methods but RPBE and ωB97M-V on a cluster": {"on_each_member's_sign": {"agree": 4, "disagree": 0}, "on_each_pair's_order": {"agree": 0, "disagree": 0, "too_close_to_tell": 6}}, "all methods": {"on_each_member's_sign": {"agree": 4, "disagree": 0}, "on_each_pair's_order": {"agree": 0, "disagree": 0, "too_close_to_tell": 6}}, "HSE06-D3(BJ) against r²SCAN+rVV10": {"on_each_member's_sign": {"agree": 4, "disagree": 0}, "on_each_pair's_order": {"agree": 0, "disagree": 0, "too_close_to_tell": 6}, "mean_difference": 0.04, "mean_absolute_difference_as_percent_of_the_mean_size": 9.5, "mean_absolute_difference_in_changes_between_members_as_percent_of_their_mean_size": null}, "rev-vdW-DF2 against r²SCAN+rVV10": {"on_each_member's_sign": {"agree": 4, "disagree": 0}, "on_each_pair's_order": {"agree": 0, "disagree": 0, "too_close_to_tell": 6}, "mean_difference": 0.04, "mean_absolute_difference_as_percent_of_the_mean_size": 9.5, "mean_absolute_difference_in_changes_between_members_as_percent_of_their_mean_size": null}, "RPBE against r²SCAN+rVV10": {"on_each_member's_sign": {"agree": 4, "disagree": 0}, "on_each_pair's_order": {"agree": 0, "disagree": 0, "too_close_to_tell": 6}, "mean_difference": -0.0375, "mean_absolute_difference_as_percent_of_the_mean_size": 8.9, "mean_absolute_difference_in_changes_between_members_as_percent_of_their_mean_size": null}, "ωB97M-V on a cluster against r²SCAN+rVV10": {"on_each_member's_sign": {"agree": 4, "disagree": 0}, "on_each_pair's_order": {"agree": 0, "disagree": 0, "too_close_to_tell": 6}, "mean_difference": 0.0225, "mean_absolute_difference_as_percent_of_the_mean_size": 5.4, "mean_absolute_difference_in_changes_between_members_as_percent_of_their_mean_size": null}}}]}